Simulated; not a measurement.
{"formula": "MoTeSe", "space_group": "R3m", "property": "piezoelectric response", "method": {"name": "r²SCAN+rVV10, from the Berry phases and stresses of strained cells, the Born charges and the vibrations at Γ, at 0 K, with the response to a field in r²SCAN", "program": "dft", "known_error": "In our tests of r²SCAN on three crystals like wurtzite, d₃₃ was 2 to 20% from the measured one, and a soft crystal's coefficients, or those whose electrons' and atoms' parts largely cancel, can be much further off."}, "notes": ["The coefficients are the independent ones of one domain, in Voigt's notation, with x along a and y in the plane of a and b. e is for a held strain, and d for a free crystal. Both change sign in the inverted crystal.", "The values leave out spin–orbit coupling.", "The remaining notes are on the crystal's structure and ground state.", "Without spin–orbit coupling, a narrow gap in r²SCAN+rVV10 of a compound of Sb, Te, Hg or Tl can be too wide as well as too narrow."], "caution": "Some of these results are doubtful; see the notes after them.", "values": {"largest_longitudinal_e_C_per_m2": 0.6, "largest_longitudinal_d_pC_per_N": 5.6, "largest_shear_d_pC_per_N": 10.9, "size_of_hydrostatic_d_pC_per_N": 5.2, "largest_longitudinal_g_mV_m_per_N": 77.3, "largest_thickness_coupling_k2_percent": 1.8, "largest_shear_thickness_coupling_k2_percent": 3.4, "largest_clamped_film_e31f_C_per_m2": 0.75, "largest_harvesting_figure_GPa": 3.3, "e_C_per_m2": {"e15": -0.01, "e22": -0.6, "e31": -0.04, "e33": -0.23}, "d_pC_per_N": {"d15": -3.4, "d22": -5.2, "d31": 0.2, "d33": -5.6}, "elastic_constants_GPa": {"C11": 155, "C12": 38.1, "C13": 14.7, "C33": 43.1, "C44": 16.5, "C14": 4.0}}, "structure": {"cell": {"a": 3.426, "c": 20.349}, "sites": [["Mo", "3a", 0, 0, 0], ["Te", "3a", 0, 0, 0.4245], ["Se", "3a", 0, 0, 0.2547]], "relaxed_in": "r²SCAN+rVV10", "starting_structure": "a calculated one from the Open Quantum Materials Database"}, "ground_state": {"method": "r²SCAN+rVV10", "program": "dft", "energy_above_hull_meV_per_atom": 25, "magnetic_order": "none"}, "notes_on_the_results": {"notes": ["The longitudinal e is largest in size along (x, y, z) = (0.00, 1.00, 0.04), at −0.60 C/m². Of that, −0.33 comes from the electrons with the atoms held, and −0.27 from the atoms' shifts, to which the vibration at 262 cm⁻¹ (64% Mo and 29% Se, by kinetic energy) gives −0.20.", "A plate's most nearly longitudinal thickness vibration has a coupling k² of up to 1.8%, with the plate's normal along c. Along it, the static permittivity with the cell held is 8.0, and the stiffness against stretching is 43 GPa. A shear thickness vibration's k² is up to 3.4%, with the normal along a. Its motion is along (x, y, z) = (0.00, 1.00, 0.09), with an e of 0.59 C/m² in size and a stiffness at zero field of 58.9 GPa. The static permittivity along that normal is 19.2.", "In a film that its substrate holds in the plane, the transverse coefficient e₃₁,f, which is the charge on its faces for a stretch in the plane, is up to 0.75 C/m² in size, with the film's normal along (x, y, z) = (0.00, −1.00, 0.03). With that normal, e₃₁,f is −0.75 C/m² for a stretch along (x, y, z) = (1.00, 0.00, 0.00), against −0.06 for one across that. Of the −0.75, −0.34 comes from the electrons with the atoms held, and −0.41 from the atoms' shifts, to which the vibration at 262 cm⁻¹ (64% Mo and 29% Se, by kinetic energy) gives −0.23. The harvesting figure e₃₁,f²/ε is up to 3.3 GPa, with the normal along (x, y, z) = (0.00, −1.00, 0.08), where the film's relative permittivity is 19.4.", "In size, the largest longitudinal d is 5.6 pC/N, along c. The largest voltage coefficient g of a plate with electrodes on its faces, which is d over the free crystal's permittivity, both along its normal, is 77.3 mV m/N, along c. The largest shear coefficient of any cut is 10.9 pC/N in size, with the field along a, and the shear in a plane that contains the field. The hydrostatic coefficient, which is the polarisation that an equal pressure on all sides gives, is 5.2 pC/N in size. For a field along the polar axis, in whichever sense gives the larger result, the least of the three principal strain coefficients is −0.2 pC/N. That is no further from zero than its error of 0.8 pC/N, so its sign isn't settled."]}, "run_times": {"this_property": ["r²SCAN+rVV10 finite-difference Γ-point phonons with their ground state (3 atoms, 432 k-points): 23 s on 16 vCPUs (Intel Xeon).", "r²SCAN DFPT permittivity and Born charges with their ground state (3 atoms, 432 k-points, further k-points of its own for the field's response): 22 s on 4 vCPUs (AMD EPYC).", "r²SCAN+rVV10 single point with Berry-phase polarisation, 5 runs (3 atoms, 10×10×10 k-mesh): 11 to 23 s each on 4 vCPUs (AMD EPYC), summing to 94 s.", "Together these used 14 vCPU-minutes."]}}